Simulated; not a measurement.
{"formula": "Ti2Fe4Ga3", "space_group": "P-3m1", "property": "magnetocrystalline anisotropy and orbital moments", "method": {"name": "r²SCAN with spin–orbit coupling, in the projected form, by second variation, summed by tetrahedra, without the spins' canting", "program": "dft", "known_error": "On 20 ferromagnetic metals in our tests, given their measured structures and orders, it had the measured easy direction for 16 and the anisotropy constant within a factor of two for 10, but another order can reverse its sign. r²SCAN has no unique form for spins that can tilt. On 60 random magnets with small cells, in the DFT code but with smearing, older PAW data and coarser k-meshes, the spin–orbit part in its multicollinear form, which we trust less, differed from the projected form's by a median of 21%, and had the other sign for 6."}, "notes": ["The anisotropy is for 0 K, and includes the dipolar energy. We haven't tested the orbital moments against measurements.", "The remaining notes are on the crystal's structure and ground state.", "r²SCAN puts the magnetic metals Cr, Fe and Co too low in energy beside many of their compounds, so one that has been made can seem unstable, most of all where that element is among its competing phases.", "r²SCAN can give a metal moments that are too large, or that the real one lacks, and can choose the wrong order."], "caution": "The crystal's structure or ground state is in some doubt; see the notes after the results.", "structure": {"cell": {"a": 4.205, "c": 7.709}, "sites": [["Ti", "2d", "1/3", "2/3", 0.2142], ["Fe", "2c", 0, 0, 0.3443], ["Fe", "2d", "1/3", "2/3", 0.8969], ["Ga", "1a", 0, 0, 0], ["Ga", "2d", "1/3", "2/3", 0.5787]], "relaxed_in": "r²SCAN", "starting_structure": "a calculated one from the Alexandria database"}, "values": {"anisotropy_constant_MJ_per_m3": 0.25, "anisotropy_energy_meV_per_magnetic_atom": 0.045, "easy_axis": "[−0.08 −0.15 1]", "hard_axis": "a", "direction_is_clear_of_the_k_point_error": true, "orbital_moments_μB": {"spins along [−0.08 −0.15 1]": {"Ti": -0.001, "Fe1": 0.046, "Fe2": 0.051}, "spins along [0.50 1 0.03]": {"Ti": -0.008, "Fe1": 0.045, "Fe2": 0.043}}}, "ground_state": {"method": "r²SCAN", "program": "dft", "energy_above_hull_meV_per_atom": 101, "magnetic_order": "antiferromagnetic"}, "notes_on_the_results": {"notes": ["In the calculated order, spins are parallel out to 2.40 Å, and opposed in 1/3 of the Fe2–Fe2 pairs at 2.90 Å and in 1/3 of the Fe1–Fe2 pairs at 3.06 Å. An element's sites are numbered as they come in the structure. The real crystal's pattern can be another.", "Spin–orbit coupling is added to the collinear state by second variation. In r²SCAN the spin moments within atomic spheres are Ti ±0.18, Fe1 ±2.09, Fe2 ±1.97 μB.", "The easiest direction is [−0.08 −0.15 1]. Spins along [0.50 1 0.03] cost 0.045 meV per magnetic atom more, and along a, the hardest, 0.078. The barrier between the first two is K = 0.247 MJ/m³, to within about 0.009 from the k-points and how they are summed. The order has less symmetry than the crystal, and this is for the domain whose spins are reversed by the shortest step along [110] and kept by that along a.", "In meV per magnetic atom, the energy along [0.50 1 0.03] less that along [−0.08 −0.15 1] is made of +0.0095 from spin–orbit coupling in second variation with smearing, +0.0032 from removing the smearing and +0.0328 from the dipolar fields between the atoms (without a sample's shape). Half the change in each element's spin–orbit energy is Ti −0.0084, Fe +0.0041, Ga +0.0145. That splits what two elements cause together equally between them, and would add up to the first part if second order were exact.", "Orbital moments are means over a site's atoms, projected on orthogonalised (Löwdin) atomic orbitals, in second variation, and positive where parallel to the atom's spin.", "The dipolar part is summed over the spin density of the run without spin–orbit coupling. It leaves out each atom's field on itself, taking an atom to be all the points that lie nearest to it. With touching spheres as the atoms, it would be +0.0319 meV per magnetic atom, in place of +0.0328.", "In its projected form, r²SCAN sees the spin density only along the direction that is being tested, so a tilt of the spins away from that direction has no exchange field. Symmetry lets the spins cant when they lie along some of these directions. The projected form leaves out the energy of that canting, which can exceed the whole anisotropy, and reverse its sign.", "The finest k-mesh has 1,800 points. The directions' energies are summed on it by tetrahedra, which have no smearing but converge more slowly with the k-mesh. The density, the spin and orbital moments and the elements' shares have a Gaussian smearing of 0.1 eV. The PAW data and the cutoff, of 561 eV, are the defaults of the DFT code.", "The remaining notes are on the crystal's structure and ground state.", "In its magnetic order, a distortion strains the crystal by up to 0.8% and shifts atoms by up to 0.08 Å, which is averaged out in the structure that is given."]}, "run_times": {"this_property": ["r²SCAN single point (18 atoms, 225 k-points, spin-polarised): 48 s on 8 vCPUs (Intel Xeon).", "NumPy and SciPy, dipolar sum over the spin density: 7 s on 8 vCPUs (Intel Xeon).", "r²SCAN single point with force-theorem magnetic anisotropy, continued from the converged state (18 atoms, 225 k-points, 1,800-point k-mesh for the non-self-consistent bands, spin-polarised): 23 min on 8 vCPUs (Intel Xeon).", "Together these used 3.2 vCPU-hours."]}}